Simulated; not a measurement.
{"formula": "Mg2In6Ga", "space_group": "C2/m", "property": "optical response and colour of a metal", "method": {"name": "r²SCAN", "program": "dft", "known_error": "In our tests on 21 metals, its reflectance near 633 nm missed the measured one by 4 percentage points in the median, but by 19 to 28 in copper, TiN and AuAl₂, and in an earlier test by 38 in VN."}, "notes": ["The spectrum is that of independent particles, without local fields or spin–orbit coupling. The free electrons' damping isn't calculated, but taken as 0.1 eV. The transitions between bands are smeared by 0.1 eV, and their lifetimes, which would smooth peaks and dips, are left out.", "A reflectance is a flat surface's at normal incidence, and the colour is that of its mirror reflection in daylight. They and ε are means over polarisations. The film is free-standing and has that mean ε, and the sunlight is AM1.5G. The sphere is far smaller than the wavelength, and a value for a range is a mean over photon energy.", "The lowest plasmon is taken as the first energy at which ε₁ rises through zero with an ε₂ under 2, or under 5 if that zero is sharp. The strongest peak of energy loss can lie far higher. Over 8 eV ε₁ often grazes zero, so the plasmon can be many eV wide, and another zero could have counted. Its energy hasn't been tested against measurement."], "caution": "The crystal's structure or ground state is in some doubt; see the notes after the results.", "values": {"unscreened_plasma_energy_of_free_electrons_eV": 7.41, "least_unscreened_plasma_energy_over_polarisations_eV": 7.0, "polarisation_of_plasmon_and_onset": "none, as they are those of the mean ε", "lowest_plasmon_eV": 11.47, "interband_onset_eV": null, "reflectance_percent": {"450 nm": 88, "550 nm": 86, "633 nm": 86, "650 nm": 86}, "permittivity_at_633_nm": {"ε1": -36, "ε2": 20}, "interband_ε2": {"0.5 eV": 187, "0.75 eV": 103, "1 eV": 66, "1.25 eV": 48, "1.5 eV": 35, "2 eV": 19, "3 eV": 5.2, "5 eV": 1.1}, "plasmonic_quality_−ε1/ε2_at_633_nm": 1.8, "colour_CIELAB": {"L*": 94, "a*": 0, "b*": -1, "C*": 1}, "sunlight_absorbed_by_an_opaque_piece_percent": 13, "daylight_through_a_10_nm_film_percent": 14, "width_of_hyperbolic_range_eV": 0.0, "absorption_of_a_small_sphere_in_water_um2_per_um3": {"400 to 700 nm": 4.7, "700 to 1350 nm": 1.3}, "mean_interband_ε2_from_800_to_2500_nm": 78}, "structure": {"cell": {"a": 16.215, "b": 3.173, "c": 9.98, "beta": 121.41}, "sites": [["Mg", "4i", 0.3587, 0, 0.7262], ["In", "4i", 0.025, 0, 0.7007], ["In", "4i", 0.1907, 0, 0.0513], ["In", "4i", 0.3425, 0, 0.4078], ["Ga", "2a", 0, 0, 0]], "relaxed_in": "r²SCAN", "starting_structure": "a calculated one from the Alexandria database"}, "ground_state": {"method": "r²SCAN", "program": "dft", "energy_above_hull_meV_per_atom": 62, "magnetic_order": "none"}, "notes_on_the_results": {"notes": ["The free electrons' plasma energy is 7.41 eV (7.7 at 3° from a, 7.5 along b and 7.0 nearly perpendicular to the ab plane). With the transitions between bands, the lowest plasmon lies at 11.47 eV, where the mean ε₁ rises through zero and ε₂, with the free electrons' part, is 0.12.", "The mean ε₂ of the transitions between bands is already over 1 at 0.3 eV, the lowest energy that is looked at, so no onset is given. A clear window, in which it stays under 1 just above the plasmon, is looked for only where the plasmon lies under 5 eV.", "The absorption of a small sphere of it in water has no strong, clear peak between 0.5 and 5 eV, but rises to 104 μm² per μm³ by 5 eV. The sphere's plasmon needs ε₁ near −3.5 and a small ε₂.", "The remaining notes are on the crystal's structure and ground state.", "Another structure of this formula, one from Alexandria in space group P-1, lies 13 meV per atom below the crystal."]}, "run_times": {"this_property": ["r²SCAN single point with independent-particle optics (9 atoms, 320 k-points, 160-point k-mesh for the optics, 120 bands, k·p interpolation between the k-points): 41 s on 16 vCPUs (AMD EPYC)."]}}